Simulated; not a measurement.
{"formula": "C3H12NNaO8P2", "space_group": "P-1", "property": "point defect", "of": {"defect": "O vacancy", "site": ["O", "2i", 0.3962, 0.3389, 0.5783]}, "method": {"name": "HSE06 supercell at one k-point, with the atoms held where r²SCAN+rVV10 left them after a search in PBEsol, and corrected for its size", "program": "VASP 6.6.1, with our DFT code for the band gap and the permittivities, and pydefect 0.10.1 for the correction", "known_error": "Seven anion vacancies' levels were 0.5 eV from measured ones on average."}, "notes": ["Only the nearest neighbours are listed, so longer bonds may be left out.", "The remaining notes are on the crystal's structure and ground state.", "The gap in r²SCAN+rVV10 is typically 20 to 30% too narrow, by our tests."], "caution": "Some of these results are doubtful; see the notes after them.", "values": {"host_band_gap_eV": 6.67, "stable_charges": null, "transition_levels": [{"charges": "+2/0", "above_valence_band_eV": null, "below_conduction_band_eV": null}, {"charges": "0/-2", "above_valence_band_eV": 5.54, "below_conduction_band_eV": 1.13}]}, "structure": {"cell": {"a": 5.827, "b": 9.062, "c": 9.229, "alpha": 85.86, "beta": 77.03, "gamma": 87.71}, "sites": [["Na", "2i", 0.2012, 0.3996, 0.3808], ["C", "2i", 0.1155, 0.0143, 0.8091], ["C", "2i", 0.1696, 0.9446, 0.6597], ["C", "2i", 0.3363, 0.8088, 0.6459], ["P", "2i", 0.2363, 0.6614, 0.7929], ["P", "2i", 0.3518, 0.744, 0.457], ["O", "2i", 0.0177, 0.3701, 0.1955], ["O", "2i", 0.1587, 0.6387, 0.4594], ["O", "2i", 0.261, 0.7279, 0.942], ["O", "2i", 0.3567, 0.8772, 0.3472], ["O", "2i", 0.3603, 0.2997, 0.9727], ["O", "2i", 0.3962, 0.3389, 0.5783], ["O", "2i", 0.4133, 0.5331, 0.7595], ["O", "2i", 0.4305, 0.1597, 0.3411], ["N", "2i", 0.0133, 0.1656, 0.7876], ["H", "2i", -0.0154, 0.9519, 0.8908], ["H", "2i", 0.0045, 0.9144, 0.6333], ["H", "2i", 0.0432, 0.785, 0.113], ["H", "2i", 0.1352, 0.2316, 0.7167], ["H", "2i", 0.1321, 0.8414, 0.2604], ["H", "2i", 0.2483, 0.0284, 0.5735], ["H", "2i", 0.2291, 0.3285, 0.0559], ["H", "2i", 0.2725, 0.0255, 0.8525], ["H", "2i", 0.3809, 0.3856, 0.9002], ["H", "2i", 0.4251, 0.7161, 0.9705], ["H", "2i", 0.3958, 0.4235, 0.6462], ["H", "2i", 0.4124, 0.0509, 0.3424]], "relaxed_in": "r²SCAN+rVV10", "starting_structure": "a measured one from the Crystallography Open Database"}, "ground_state": {"method": "r²SCAN+rVV10", "program": "our DFT code", "energy_above_hull_meV_per_atom": 109, "magnetic_order": "none"}, "notes_on_the_results": {"notes": ["Charges from +2 to −2 were calculated, in a supercell of 108 atoms whose images lie 9.7 Å apart. There, at one mean-value k-point, away from Γ, VASP relaxed 14 defect structures with PBEsol, and then, with r²SCAN+rVV10, the best at each charge that the defect held. A relaxation stops, often at its first step in the second functional, once it is predicted to gain under 4 meV more in the first or 8 meV in the second, and that gain is counted. One that runs out of steps may have up to 50 meV left. The size correction (after Kumagai and Oba) uses a static permittivity of 4.3 to 5.6 by axis. Of three sites it is on the one that is lowest at a charge of 0, by 0.32 and 0.50 eV in PBEsol. Its other charges were started only there, and on another site its levels may differ. Of the eight sites that O has, only three were calculated.", "VASP then ran HSE06 on five of the defect's structures and on the perfect cell, with the atoms held. Those are the states that were stable in r²SCAN or might become so, and the hybrid hasn't tested any other charge. The valence-band top is the perfect cell's highest level, moved by r²SCAN's step from its k-point to the true top, and the gap of 6.7 eV is HSE06's by our DFT code.", "The study in r²SCAN has these doubts. At a charge of +2, but for the move of the valence-band top to HSE06's, holes are bound hardly more deeply than in the perfect crystal, if at all, and may lie on the host. So that charge isn't counted. Whether a charge more positive than 0 is stable isn't known, since that turns on an energy that this method can't give. The hybrid ran only on its structures, so a level beside a charge of +2 isn't settled here either.", "As the Fermi level rises through the gap, the defect's charge seems to go from +2 to 0, then −2. (+2/0) isn't settled, and came out 0.92 eV above the valence-band top and 5.75 eV below the conduction-band bottom. It takes more than one electron at once (negative U), and there the charge +1 lies 0.21 eV higher. (0/−2) lies 5.54 eV above the valence-band top and 1.13 eV below the conduction-band bottom. It takes more than one electron at once (negative U), and there the charge −1 lies 0.97 eV higher.", "Counting from the valence-band top, the study from r²SCAN+rVV10's energies, in the same gap, has (+2/0) at 0.86 eV; (0/−2) at 5.42 eV. Not all of that study's levels are settled.", "At a charge of 0, one H atom nearby moves 1.1 Å, into the empty site, and then has 1 P at 1.42 Å. At a charge of −2, one H atom nearby moves 3.1 Å, into the empty site, and then has 1 H at 0.75 Å. At a charge of +2, its nearest H (at first 1.02 Å away) moves about 0.7 Å outwards.", "At a charge of +1, HSE06 leaves a force of 1.7 eV/Å, net of any in the perfect cell, on an atom of a localised state that misses being stable by 0.21 eV, so that state might gain up to some tenths of an eV by relaxing.", "HSE06 often makes so wide a gap too narrow, by a few tenths of an eV or, in the widest, by over 2 eV, so levels may lie further from one edge or both than is given, and one just inside the true gap may be missed."]}, "run_times": {"this_property": ["Our DFT code, r²SCAN single point, 2 runs (54 atoms): 8 s (24 k-points) and 18 s (84 k-points) on 16 vCPUs (AMD EPYC).", "Our DFT code, r²SCAN single point with band energies, 2 runs (54 atoms, 24 k-points): 17 s (bands at 29 k-points) and 20 s (bands at 85 k-points) on 16 vCPUs (AMD EPYC).", "Our DFT code, HSE06 single point (54 atoms, 12 k-points): 1.9 min on 16 vCPUs (AMD EPYC).", "Our DFT code, r²SCAN single point with band energies (54 atoms, 40 k-points, bands at 4 k-points): 12 s on 16 vCPUs (AMD EPYC).", "Our DFT code, r²SCAN DFPT Γ-point phonons, permittivity and Born charges with their ground state (54 atoms, 24 k-points, further k-points of its own for the field's response): 2.5 min on 16 vCPUs (AMD EPYC).", "pydefect, finite-size charge corrections, 19 runs: 2 to 4 s each on 4 vCPUs, summing to 54 s.", "Its runs, timed or not, include those on the perfect crystal, and the semilocal search for the defect's structures."]}}